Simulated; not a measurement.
{"material": "V₂Ga₅ on GaN(000-1)", "family": "contacts to nitride semiconductors", "design": {"semiconductor": "GaN", "face": "(000-1)", "contact": "V2Ga5"}, "name": "V₂Ga₅ on GaN(000-1)", "semiconductor": "GaN", "semiconductor_face": "(000-1)", "contact": "V2Ga5", "contact_structure": "relaxed from COD 9008112", "contact_space_group": "P4/mbm", "spin": "none, so any magnetic order is left out", "terminating_element": null, "segregated_element": null, "method": "Periodic cells of alternating semiconductor and contact, each with two interfaces and its own orientation of the contact, which takes the strain. The learned potential PET-MAD chose each cell's endings and arrangement. Our DFT code then relaxed all but the semiconductor's middle in r²SCAN (PAW, 480 eV). A barrier joins r²SCAN's Fermi level to the bulk's HSE06 band edges through the electrostatic potential in that middle, with spin–orbit coupling in the valence edge. It is the named face's, and the interface energy is the mean of that face's and the opposite one's. The interface energy is against the bulk semiconductor and the strained contact, whose strain energy is the learned potential's, at the chemical potentials given, which are in the middle of any range that is left free, and against the pure element for any added atoms. That with no reservoir has each cell at the potentials that favour it least, of those that the two crystals allow. A relaxation has settled once its forces are under 0.12 eV/Å and the next step promises under 0.03 eV, or once they are under 0.35 eV/Å and two steps have gained under 0.03 eV.", "check_against_measurements": {"summary": "This method failed its comparison with measurements on such contacts. Against published electron barriers of 13 contacts on GaN and AlN, it was 1.16 eV off (root mean square), though studies of n-type and p-type layers differ by more than that among themselves. Within one study, the difference between two contacts was 1.00 eV off, which is worse than the 0.42 eV of predicting none. AlGaN₂, BN, most compounds and interface energies are unchecked. That comparison came before the search was made to favour stoichiometric faces, and a rerun of most of its cases was still worse than predicting none. The calculated gaps of GaN and AlN are 3.15 and 5.61 eV, against a measured 3.43 (Liu et al., MRS Proceedings) and 6.02 (Physical Review B 82, 075208, 2010). So these values are this method's, and aren't known to be a real contact's.", "properties": {}}, "notes": ["with one cell, the barrier is that of the arrangement found, and another search could give a different one", "on this polar face the barrier is rough, as the potential's slope in the semiconductor's middle is followed in a straight line to the face", "every interface is clean and at 0 K; the search lets the outer 3 to 4 Å of each crystal mix, which for a reactive metal can take up most or all of the contact, as that may be only 11 Å thick", "the search is short and can miss the lowest arrangement, and the barriers have no image lowering or band bending", "the k-mesh is shifted to leave out the zone's centre, so states at a band's very edge aren't sampled; a negative barrier means that the Fermi level lies in the band, and its size is rough", "VASP supplied the band edges' small steps from the k-mesh to the true extrema, and the spin–orbit shift", "in choosing the cells, any more or less N than a stoichiometric face has was priced at whichever end of the semiconductor's range of chemical potentials favours it least", "the search could add or remove outer atoms, so the element that meets the contact needn't be the one that usually ends this face"], "caution": "Some of these results are doubtful; see the notes after them.", "electron_barrier_eV": 0.17, "hole_barrier_eV": 2.98, "hse06_band_gap_eV": 3.15, "interface_energy_J_per_m2": 1.38, "interface_energy_with_no_reservoir_J_per_m2": 1.43, "values_are": "means over the cells", "cells_without_a_result": 0, "barrier_standard_error_eV": 0.27, "barrier_standard_error_is": "from the 0.27 eV by which such a contact's cells usually scatter", "chemical_potentials_against_the_elements_eV": {"Ga": -0.19, "N": -1.12, "V": -0.47}, "cells": [{"contact_face": "(110)", "contact_strains_percent": [4.0, 1.3], "area_angstrom2": 70.4, "formula": "Ga132N72V23", "electron_barrier_eV": 0.17, "hole_barrier_eV": 2.98, "interface_energy_J_per_m2": 1.38, "rough_electron_barrier_at_the_opposite_face_eV": 1.35, "k_mesh": [6, 2, 1], "largest_force_eV_per_angstrom": 0.081, "relaxation_settled": true, "thickest_mixed_layer_angstrom": 0.0, "contact_atoms": 83, "contact_atoms_over_3.6_angstrom_from_the_semiconductors": 64, "structure_from_the_learned_potential": {"lattice_angstrom": [[4.783, 2.761, 0.0], [-6.377, 11.045, 0.0], [1.018, -4.016, 42.146]], "species": ["V", "V", "V", "V", "Ga", "Ga", "Ga", "Ga", "Ga", "Ga", "Ga", "Ga", "Ga", "Ga", "Ga", "Ga", "V", "N", "Ga", "Ga", "Ga", "Ga", "Ga", "Ga", "Ga", "Ga", "N", "N", "N", "N", "N", "N", "N", "N", "Ga", "Ga", "Ga", "Ga", "Ga", "Ga", "Ga", "Ga", "N", "N", "N", "N", "N", "N", "N", "Ga", "Ga", "Ga", "Ga", "Ga", "Ga", "Ga", "Ga", "N", "N", "N", "N", "N", "N", "N", "N", "Ga", "Ga", "Ga", "Ga", "Ga", "Ga", "Ga", "Ga", "N", "N", "N", "N", "N", "N", "N", "N", "Ga", "Ga", "Ga", "Ga", "Ga", "Ga", "Ga", "Ga", "N", "N", "N", "N", "N", "N", "N", "N", "Ga", "Ga", "Ga", "Ga", "Ga", "Ga", "Ga", "Ga", "N", "N", "N", "N", "N", "N", "N", "N", "Ga", "Ga", "Ga", "Ga", "Ga", "Ga", "Ga", "Ga", "N", "N", "N", "N", "N", "N", "N", "N", "Ga", "Ga", "Ga", "Ga", "Ga", "Ga", "Ga", "Ga", "N", "N", "N", "N", "N", "N", "N", "N", "Ga", "Ga", "Ga", "Ga", "Ga", "Ga", "Ga", "Ga", "N", "N", "N", "N", "N", "N", "N", "N", "V", "V", "Ga", "Ga", "Ga", "Ga", "Ga", "Ga", "Ga", "Ga", "V", "V", "V", "V", "Ga", "Ga", "Ga", "Ga", "Ga", "Ga", "Ga", "Ga", "Ga", "Ga", "Ga", "Ga", "V", "V", "V", "V", "Ga", "Ga", "Ga", "Ga", "Ga", "Ga", "Ga", "Ga", "V", "V", "Ga", "Ga", "Ga", "Ga", "V", "V", "Ga", "Ga", "Ga", "Ga", "Ga", "Ga", "Ga", "Ga", "V", "V", "V", "V", "Ga", "Ga", "Ga", "Ga", "Ga", "Ga", "Ga", "Ga"], "cartesian_positions_angstrom": [[-2.274, 7.113, -15.228], [-4.531, 11.031, -15.23], [0.147, 8.443, -15.16], [-2.168, 12.462, -15.161], [-4.6, 8.381, -15.082], [1.015, 4.262, -14.963], [-2.198, 9.769, -15.057], [-1.394, 2.869, -14.912], [-0.099, 6.13, -13.511], [2.083, 2.36, -13.522], [-2.488, 4.844, -13.47], [-0.229, 0.932, -13.47], [-1.398, 8.342, -13.05], [-3.032, 11.178, -13.051], [-3.795, 7.033, -12.954], [-5.361, 9.754, -12.957], [-0.15, 3.585, -12.806], [0.02, 3.689, -10.294], [-0.018, 5.604, -10.804], [1.663, 2.696, -10.805], [-1.549, 13.767, -10.734], [1.586, 8.337, -10.732], [0.014, 11.049, -10.654], [-3.159, 11.021, -10.607], [-1.595, 8.312, -10.606], [3.136, 5.488, -10.821], [1.59, 6.458, -10.121], [3.203, 3.665, -10.119], [1.6, 0.916, -10.038], [-1.591, 6.442, -10.037], [-1.583, 11.957, -9.96], [0.001, 9.214, -9.959], [-3.194, 9.195, -9.963], [-1.584, 2.763, -7.537], [1.593, 6.446, -8.146], [3.194, 3.674, -8.145], [1.59, 0.918, -8.088], [-1.595, 6.434, -8.087], [-1.59, 11.963, -8.031], [0.003, 9.203, -8.031], [-3.193, 9.198, -8.025], [0.004, 3.68, -8.185], [0.012, 5.502, -7.512], [1.586, 2.776, -7.512], [1.603, 8.263, -7.456], [4.773, 2.773, -7.456], [-3.2, 11.049, -7.429], [-1.593, 8.266, -7.429], [-0.003, 11.04, -7.406], [-4.782, 8.283, -5.468], [-3.194, 11.051, -5.482], [-3.18, 5.51, -5.5], [-1.591, 8.274, -5.482], [-1.59, 2.763, -5.544], [0.008, 5.512, -5.53], [-0.006, 0.011, -5.5], [1.59, 2.771, -5.53], [-1.597, 11.974, -4.864], [-4.789, 11.979, -4.875], [0.007, 9.195, -4.864], [-3.183, 9.206, -4.86], [1.598, 6.428, -4.887], [-1.584, 6.428, -4.875], [3.179, 3.69, -4.887], [-0.004, 3.678, -4.889], [-1.594, 11.965, -2.917], [-4.783, 11.965, -2.917], [0.0, 9.204, -2.917], [-3.188, 9.204, -2.917], [1.594, 6.443, -2.917], [-1.594, 6.443, -2.917], [3.188, 3.682, -2.917], [0.0, 3.682, -2.917], [-4.783, 8.284, -2.277], [-3.188, 11.045, -2.277], [-3.188, 5.522, -2.277], [-1.594, 8.284, -2.277], [-1.594, 2.761, -2.277], [0.0, 5.522, -2.277], [0.0, 0.0, -2.277], [1.594, 2.761, -2.277], [-4.783, 8.284, -0.32], [-3.188, 11.045, -0.32], [-3.188, 5.522, -0.32], [-1.594, 8.284, -0.32], [-1.594, 2.761, -0.32], [0.0, 5.522, -0.32], [0.0, 0.0, -0.32], [1.594, 2.761, -0.32], [-1.594, 11.965, 0.32], [-4.783, 11.965, 0.32], [0.0, 9.204, 0.32], [-3.188, 9.204, 0.32], [1.594, 6.443, 0.32], [-1.594, 6.443, 0.32], [3.188, 3.682, 0.32], [0.0, 3.682, 0.32], [-1.594, 11.965, 2.277], [-4.783, 11.965, 2.277], [0.0, 9.204, 2.277], [-3.188, 9.204, 2.277], [1.594, 6.443, 2.277], [-1.594, 6.443, 2.277], [3.188, 3.682, 2.277], [0.0, 3.682, 2.277], [-4.783, 8.284, 2.917], [-3.188, 11.045, 2.917], [-3.188, 5.522, 2.917], [-1.594, 8.284, 2.917], [-1.594, 2.761, 2.917], [0.0, 5.522, 2.917], [0.0, 0.0, 2.917], [1.594, 2.761, 2.917], [-4.784, 8.288, 4.857], [-3.188, 11.049, 4.865], [-3.191, 5.529, 4.856], [-1.593, 8.292, 4.862], [-1.589, 2.762, 4.862], [0.002, 5.521, 4.856], [0.002, 0.002, 4.865], [1.595, 2.762, 4.857], [-1.592, 11.968, 5.524], [-4.782, 11.97, 5.524], [0.0, 9.214, 5.519], [-3.195, 9.207, 5.516], [1.595, 6.446, 5.495], [-1.593, 6.446, 5.495], [3.185, 3.678, 5.516], [0.007, 3.681, 5.519], [1.594, 6.448, 7.423], [-1.594, 6.447, 7.423], [3.171, 3.675, 7.453], [-3.206, 9.199, 7.453], [-1.58, 11.97, 7.464], [1.601, 0.937, 7.463], [0.014, 3.677, 7.462], [-0.0, 9.225, 7.461], [3.185, 5.522, 8.073], [-1.599, 8.287, 8.074], [-0.002, 5.534, 8.084], [-3.182, 5.521, 8.084], [0.004, 0.016, 8.106], [-3.176, 11.047, 8.105], [-0.013, 11.057, 8.176], [1.595, 2.75, 8.176], [3.193, 5.511, 9.989], [-1.606, 8.303, 9.991], [-3.177, 10.977, 10.013], [4.725, 2.813, 10.014], [-0.005, 5.557, 10.008], [-3.166, 5.51, 10.007], [-0.028, 11.068, 10.153], [1.596, 2.734, 10.153], [-0.035, 3.718, 10.653], [0.011, 9.164, 10.655], [-1.608, 6.466, 10.681], [1.602, 6.428, 10.68], [3.167, 3.727, 10.749], [-3.164, 9.172, 10.748], [-1.662, 12.077, 10.841], [-4.724, 11.86, 10.845], [-5.525, 10.59, 12.484], [-3.158, 12.017, 12.482], [-0.266, 4.05, 12.538], [0.184, 8.797, 12.542], [1.83, 5.931, 12.532], [-1.919, 6.913, 12.533], [3.29, 3.613, 12.867], [-3.203, 9.329, 12.868], [0.958, 2.054, 13.488], [-0.933, 10.854, 13.486], [1.231, 4.517, 14.565], [-1.348, 3.032, 14.574], [-3.445, 7.093, 14.57], [-1.24, 8.363, 14.577], [-4.29, 11.197, 14.683], [-2.02, 12.784, 14.684], [-1.154, 5.684, 14.626], [1.154, 7.208, 14.626], [-0.834, 10.672, 16.099], [-3.228, 9.295, 16.095], [3.245, 3.607, 16.103], [0.854, 2.231, 16.104], [1.919, 5.894, 16.801], [-0.432, 4.447, 16.812], [0.446, 8.45, 16.814], [-1.908, 7.001, 16.804], [-3.169, 11.975, 16.894], [-5.558, 10.59, 16.893], [0.006, 6.443, 18.589], [-2.388, 5.066, 18.588], [3.665, 2.897, 18.652], [1.282, 1.502, 18.656], [-1.24, 11.398, 18.656], [-3.622, 10.003, 18.653], [2.345, 5.169, 19.393], [-0.047, 3.791, 19.406], [0.073, 9.102, 19.41], [-2.319, 7.724, 19.4], [2.059, 2.887, 20.866], [-0.328, 1.513, 20.853], [-1.981, 12.663, 20.867], [-4.369, 11.274, 20.867], [1.208, 7.135, 20.815], [-1.185, 5.76, 20.814], [-2.04, 9.998, 20.866], [-4.435, 8.612, 20.855], [2.344, 5.18, 22.241], [-0.05, 3.802, 22.245], [0.083, 9.096, 22.253], [-2.31, 7.716, 22.252], [-1.247, 11.4, 23.08], [-3.634, 10.025, 23.08], [3.673, 2.88, 23.081], [1.29, 1.498, 23.082], [0.01, 6.438, 23.042], [-2.377, 5.059, 23.032], [-3.158, 11.974, 24.944], [-5.567, 10.586, 24.844], [0.48, 8.388, 24.821], [-1.892, 7.001, 24.835], [1.934, 5.871, 24.821], [-0.455, 4.513, 24.838], [-0.861, 10.748, 25.717], [-3.27, 9.35, 25.695], [3.304, 3.528, 25.718], [0.89, 2.142, 25.698]]}, "structure_relaxed_in_r2scan": {"lattice_angstrom": [[4.783, 2.761, 0.0], [-6.377, 11.045, 0.0], [1.032, -4.0, 42.096]], "species": ["V", "V", "V", "V", "Ga", "Ga", "Ga", "Ga", "Ga", "Ga", "Ga", "Ga", "Ga", "Ga", "Ga", "Ga", "V", "N", "Ga", "Ga", "Ga", "Ga", "Ga", "Ga", "Ga", "Ga", "N", "N", "N", "N", "N", "N", "N", "N", "Ga", "Ga", "Ga", "Ga", "Ga", "Ga", "Ga", "Ga", "N", "N", "N", "N", "N", "N", "N", "Ga", "Ga", "Ga", "Ga", "Ga", "Ga", "Ga", "Ga", "N", "N", "N", "N", "N", "N", "N", "N", "Ga", "Ga", "Ga", "Ga", "Ga", "Ga", "Ga", "Ga", "N", "N", "N", "N", "N", "N", "N", "N", "Ga", "Ga", "Ga", "Ga", "Ga", "Ga", "Ga", "Ga", "N", "N", "N", "N", "N", "N", "N", "N", "Ga", "Ga", "Ga", "Ga", "Ga", "Ga", "Ga", "Ga", "N", "N", "N", "N", "N", "N", "N", "N", "Ga", "Ga", "Ga", "Ga", "Ga", "Ga", "Ga", "Ga", "N", "N", "N", "N", "N", "N", "N", "N", "Ga", "Ga", "Ga", "Ga", "Ga", "Ga", "Ga", "Ga", "N", "N", "N", "N", "N", "N", "N", "N", "Ga", "Ga", "Ga", "Ga", "Ga", "Ga", "Ga", "Ga", "N", "N", "N", "N", "N", "N", "N", "N", "V", "V", "Ga", "Ga", "Ga", "Ga", "Ga", "Ga", "Ga", "Ga", "V", "V", "V", "V", "Ga", "Ga", "Ga", "Ga", "Ga", "Ga", "Ga", "Ga", "Ga", "Ga", "Ga", "Ga", "V", "V", "V", "V", "Ga", "Ga", "Ga", "Ga", "Ga", "Ga", "Ga", "Ga", "V", "V", "Ga", "Ga", "Ga", "Ga", "V", "V", "Ga", "Ga", "Ga", "Ga", "Ga", "Ga", "Ga", "Ga", "V", "V", "V", "V", "Ga", "Ga", "Ga", "Ga", "Ga", "Ga", "Ga", "Ga"], "cartesian_positions_angstrom": [[-2.283, 7.078, -15.141], [-4.572, 11.037, -15.141], [0.12, 8.429, -15.114], [-2.195, 12.445, -15.115], [-4.64, 8.355, -15.016], [0.992, 4.244, -14.927], [-2.24, 9.745, -15.02], [-1.394, 2.868, -14.863], [-0.127, 6.099, -13.52], [2.035, 2.352, -13.52], [-2.508, 4.79, -13.362], [-0.284, 0.94, -13.36], [-1.422, 8.289, -13.024], [-3.092, 11.183, -13.024], [-3.807, 6.954, -12.916], [-5.436, 9.775, -12.916], [-0.143, 3.594, -12.718], [0.028, 3.697, -10.278], [-0.019, 5.614, -10.811], [1.666, 2.698, -10.811], [-1.538, 13.782, -10.743], [1.6, 8.345, -10.742], [0.026, 11.061, -10.672], [-3.152, 11.033, -10.621], [-1.586, 8.322, -10.621], [3.127, 5.488, -10.862], [1.591, 6.464, -10.111], [3.205, 3.669, -10.11], [1.608, 0.926, -10.022], [-1.582, 6.452, -10.022], [-1.57, 11.966, -9.96], [0.012, 9.226, -9.96], [-3.183, 9.207, -9.958], [-1.582, 2.769, -7.526], [1.592, 6.448, -8.153], [3.192, 3.678, -8.153], [1.592, 0.924, -8.09], [-1.592, 6.44, -8.09], [-1.586, 11.968, -8.043], [0.006, 9.212, -8.043], [-3.189, 9.204, -8.035], [0.001, 3.682, -8.202], [0.012, 5.501, -7.5], [1.582, 2.783, -7.5], [1.603, 8.267, -7.446], [4.772, 2.778, -7.446], [-3.196, 11.055, -7.419], [-1.589, 8.273, -7.419], [0.002, 11.047, -7.396], [-4.781, 8.285, -5.472], [-3.193, 11.053, -5.486], [-3.182, 5.51, -5.505], [-1.59, 8.276, -5.486], [-1.59, 2.764, -5.549], [0.007, 5.51, -5.534], [-0.008, 0.012, -5.505], [1.586, 2.774, -5.534], [-1.595, 11.977, -4.853], [-4.789, 11.981, -4.865], [0.009, 9.198, -4.853], [-3.181, 9.208, -4.849], [1.597, 6.429, -4.876], [-1.584, 6.43, -4.865], [3.178, 3.692, -4.876], [-0.006, 3.678, -4.876], [-1.594, 11.965, -2.917], [-4.783, 11.965, -2.917], [0.0, 9.204, -2.917], [-3.188, 9.204, -2.917], [1.594, 6.443, -2.917], [-1.594, 6.443, -2.917], [3.188, 3.682, -2.917], [0.0, 3.682, -2.917], [-4.783, 8.284, -2.277], [-3.188, 11.045, -2.277], [-3.188, 5.522, -2.277], [-1.594, 8.284, -2.277], [-1.594, 2.761, -2.277], [0.0, 5.522, -2.277], [0.0, 0.0, -2.277], [1.594, 2.761, -2.277], [-4.783, 8.284, -0.32], [-3.188, 11.045, -0.32], [-3.188, 5.522, -0.32], [-1.594, 8.284, -0.32], [-1.594, 2.761, -0.32], [0.0, 5.522, -0.32], [0.0, 0.0, -0.32], [1.594, 2.761, -0.32], [-1.594, 11.965, 0.32], [-4.783, 11.965, 0.32], [0.0, 9.204, 0.32], [-3.188, 9.204, 0.32], [1.594, 6.443, 0.32], [-1.594, 6.443, 0.32], [3.188, 3.682, 0.32], [0.0, 3.682, 0.32], [-1.594, 11.965, 2.277], [-4.783, 11.965, 2.277], [0.0, 9.204, 2.277], [-3.188, 9.204, 2.277], [1.594, 6.443, 2.277], [-1.594, 6.443, 2.277], [3.188, 3.682, 2.277], [0.0, 3.682, 2.277], [-4.783, 8.284, 2.917], [-3.188, 11.045, 2.917], [-3.188, 5.522, 2.917], [-1.594, 8.284, 2.917], [-1.594, 2.761, 2.917], [0.0, 5.522, 2.917], [0.0, 0.0, 2.917], [1.594, 2.761, 2.917], [-4.782, 8.286, 4.862], [-3.185, 11.047, 4.868], [-3.19, 5.527, 4.861], [-1.592, 8.289, 4.868], [-1.589, 2.761, 4.868], [0.003, 5.519, 4.861], [0.003, 0.002, 4.868], [1.597, 2.761, 4.862], [-1.589, 11.969, 5.516], [-4.777, 11.968, 5.516], [0.004, 9.212, 5.519], [-3.191, 9.205, 5.513], [1.596, 6.445, 5.496], [-1.591, 6.443, 5.496], [3.188, 3.679, 5.513], [0.009, 3.681, 5.519], [1.596, 6.447, 7.435], [-1.59, 6.443, 7.435], [3.177, 3.677, 7.46], [-3.198, 9.197, 7.461], [-1.576, 11.972, 7.464], [1.609, 0.934, 7.464], [0.017, 3.676, 7.473], [0.003, 9.222, 7.474], [3.186, 5.523, 8.07], [-1.595, 8.282, 8.07], [0.001, 5.534, 8.087], [-3.178, 5.518, 8.088], [0.01, 0.017, 8.094], [-3.169, 11.045, 8.094], [-0.008, 11.058, 8.159], [1.601, 2.748, 8.159], [3.191, 5.505, 10.006], [-1.609, 8.296, 10.007], [-3.156, 10.982, 10.02], [4.744, 2.822, 10.02], [0.002, 5.55, 10.029], [-3.164, 5.512, 10.029], [-0.018, 11.077, 10.158], [1.612, 2.731, 10.157], [-0.022, 3.702, 10.633], [0.006, 9.176, 10.634], [-1.602, 6.46, 10.696], [1.605, 6.429, 10.695], [3.179, 3.719, 10.73], [-3.161, 9.178, 10.731], [-1.643, 12.077, 10.816], [-4.711, 11.868, 10.815], [-5.581, 10.541, 12.488], [-3.225, 11.989, 12.488], [-0.231, 4.009, 12.532], [0.168, 8.841, 12.533], [1.851, 5.923, 12.565], [-1.917, 6.926, 12.566], [3.274, 3.609, 12.914], [-3.209, 9.316, 12.915], [0.948, 2.011, 13.55], [-0.971, 10.862, 13.552], [1.187, 4.5, 14.572], [-1.328, 3.048, 14.573], [-3.48, 7.06, 14.574], [-1.215, 8.371, 14.574], [-4.316, 11.153, 14.726], [-2.067, 12.777, 14.728], [-1.175, 5.686, 14.685], [1.149, 7.183, 14.685], [-0.858, 10.676, 16.178], [-3.228, 9.256, 16.19], [3.212, 3.623, 16.195], [0.844, 2.201, 16.178], [1.926, 5.849, 16.855], [-0.42, 4.396, 16.875], [0.408, 8.481, 16.875], [-1.94, 7.026, 16.855], [-3.19, 11.958, 16.947], [-5.582, 10.584, 16.948], [-0.001, 6.443, 18.6], [-2.398, 5.06, 18.598], [3.624, 2.918, 18.686], [1.251, 1.509, 18.698], [-1.257, 11.371, 18.698], [-3.631, 9.963, 18.688], [2.341, 5.14, 19.39], [-0.055, 3.769, 19.408], [0.05, 9.109, 19.413], [-2.348, 7.738, 19.39], [2.034, 2.894, 20.928], [-0.338, 1.526, 20.925], [-1.998, 12.662, 20.9], [-4.38, 11.265, 20.892], [1.202, 7.124, 20.821], [-1.206, 5.754, 20.815], [-2.033, 9.987, 20.929], [-4.446, 8.594, 20.924], [2.322, 5.175, 22.274], [-0.076, 3.804, 22.267], [0.068, 9.078, 22.278], [-2.325, 7.7, 22.264], [-1.258, 11.381, 23.112], [-3.648, 10.013, 23.103], [3.646, 2.889, 23.114], [1.275, 1.49, 23.102], [-0.008, 6.437, 23.064], [-2.388, 5.062, 23.064], [-3.174, 11.972, 24.947], [-5.588, 10.577, 24.881], [0.453, 8.396, 24.828], [-1.923, 7.012, 24.838], [1.924, 5.848, 24.823], [-0.47, 4.494, 24.84], [-0.883, 10.745, 25.707], [-3.291, 9.358, 25.682], [3.285, 3.525, 25.703], [0.882, 2.129, 25.685]]}}], "notes_on_the_results": {"notes": ["at electron barriers under 0.29 eV the Fermi level is inside r²SCAN's own conduction band, whose electrons may hold the barrier up", "the search could add or remove atoms at the chemical potentials given, as if from a reservoir, and the interface energy includes what that gained; had the two crystals been their only source, with pure elements left over, the same cells would give 1.43 J/m², or less if those elements reacted in turn"]}, "run_times": ["structure search with the learned potential PET-MAD (227 atoms): 1,407 s on 16 vCPUs (AMD EPYC).", "r²SCAN relaxation in our DFT code (227 atoms): 507 s on 16 vCPUs (AMD EPYC).", "r²SCAN single point in our DFT code (227 atoms): 711 s on 60 vCPUs (AMD EPYC)."]}